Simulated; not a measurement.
{"title": "On HfF₄(100), BCl₃ hands one Cl to one Hf atom, and leaves with one of the surface's halogen atoms", "sort": "barrier of a ligand exchange", "process": "A model of a step in thermal atomic layer etching. Materials and reagents are varied systematically, so this pair needn't be a known or workable etch.", "equation": "F* + BCl₃ → Cl* + BFCl₂", "notation": "A star marks what is bound to the surface. Each gas is the one written molecule, though some would condense or form dimers, as those of Al and Ga do strongly.", "surface": "HfF₄(100). The reacting atom is one of the top Hf atoms, chosen for its low coordination. It starts with 6 F as neighbours, of which 1 F is terminal. Only paths that hand the ligand to that atom were searched.", "series": [{"series": "On fluorides and fluorinated surfaces, BCl₃ hands one Cl to a metal atom, and leaves with one of the surface's halogen atoms", "what_changes": "the surface", "here": "HfF₄(100)"}, {"series": "On surfaces of HfF₄, BCl₃ hands one Cl to a metal atom, and leaves with one of the surface's halogen atoms", "what_changes": "the face or the site", "here": "HfF₄(100)"}, {"series": "On HfF₄(100), a reagent hands one Cl to one Hf atom, and leaves with one of the surface's halogen atoms", "what_changes": "the reagent", "here": "BCl₃"}, {"series": "On HfF₄(100), MCl₃ hands one Cl to one Hf atom, and leaves with one of the surface's halogen atoms", "what_changes": "the central atom M", "here": "B"}, {"series": "On HfF₄(100), a compound of B hands one Cl to one Hf atom, and leaves with one of the surface's halogen atoms", "what_changes": "the ligands that stay", "here": "BCl₃"}, {"series": "On HfF₄(100), BCl₃ hands one Cl after another to one Hf atom", "what_changes": "the number that the atom has already", "here": 0}, {"series": "On HfF₄(100), BL₃ hands one L to one Hf atom, and leaves with one of the surface's halogen atoms", "what_changes": "the ligand L", "here": "Cl"}], "method": {"slab": "The slab was cut from the crystal, at r²SCAN+rVV10's lattice, as a stoichiometric and nonpolar one whose ending the learned potential PET-MAD chose. Both its sides were relaxed in r²SCAN+rVV10 before its lowest atoms were held. For this record DFT relaxed all but the 54 held atoms of the slab's 160 (Hf₃₂F₁₂₈), in a periodic cell of 12.51 by 12.51 Å at 104° (1.52 nm²) that is 30 Å high.", "dft": "Plane-wave PAW DFT, with a cutoff of 570 eV (around which the plane waves fade out), the Γ point alone, Gaussian smearing of 0.02 eV and a dipole correction. Each gas is one molecule in a box, at the same cutoff. Structures were converged on r²SCAN+rVV10's own forces, to 0.03 eV/Å unless a doubt says otherwise, by our optimiser, in which a learned potential only chooses the next point. Each energy is then a single point with a search for lower electronic states, magnetic ones included. The values in HSE06-D3(BJ), rev-vdW-DF2, RPBE and ωB97M-V are such single points on r²SCAN+rVV10's structures, and not those methods' own minima or saddles. RPBE has no dispersion term, so can put a state that dispersion binds, as it does a large adsorbed molecule, far too high.", "search": "Paths were searched with the potential PET-MAD (PET-MAD-S 1.6, learned from r²SCAN without spin), with D3(BJ) added. From 45 choices of reacting atoms it relaxed 260 poses with the bonds half made, tried to climb from 36 of them to saddles, and drove the bonds from 20 other starts, and found 50 paths, repeats included. The choices were of these sorts: B goes to a terminal F of the same Hf atom; B goes to a terminal F that isn't bonded to that Hf atom; B goes to a bridging F of the same Hf atom; B goes to a bridging F that isn't bonded to that Hf atom. 7 of the lowest paths were then tried in DFT. Each saddle has a negative curvature in DFT, and was followed down on both sides. A lower path, or another reaction altogether, may exist. Any barrier between the gas and the path's start wasn't searched for in DFT. Where a path's products lie above its saddle, it was ranked mostly by their energy in the potential. The chosen path began with the reagent's centre already on the anion, so DFT also sought the way there, by drawing that bond apart. The given path starts with the steps that it found. The potential also searched for deeper bound states, from about 30 starts in which the ligand had already passed.", "zero_point_terms": "They are harmonic, from the vibrations of 11 atoms at and around the reacting bonds, with all the others held.", "warnings": "The optimiser's points go through the program's interface for dynamics, which can warn of a trajectory's energy whenever the search jumps to an unrelated structure. A real change of electronic state at a given structure shows against its single point, and is then listed as a doubt."}, "known_errors": ["This sort missed our check against the temperatures at which chlorosilanes begin to exchange Cl for F on fluoride powders, which tests only an order. Over 14 cases, the path's highest point over the free reagent in r²SCAN+rVV10 put 16 of 22 like pairs (73%) in the measured order, where the mark was 75% and chance gives 50%. No other reagent or sort of surface was tested. Si(CH₃)₄, which doesn't react, lay above SiCl₄ on 5 of the 5 fluorides that have both values, where the mark was 5 of 6. No single step's measured barrier was found.", "A search with twice the effort and another seed led DFT to a highest saddle or a product over 0.1 eV lower in 8 of 28 repeated cases (by up to 1.19 eV), and to another sort of outcome in 3. On bare oxides alone, it found a lower one in 4 of 7. A finer k-mesh changed 14 cases' energies by 0.003 eV on average (0.4% of their mean size), and by at most 0.01.", "Molecules and crystals passed our check of the changes between like cases, against measured or tabulated enthalpies, which include the vibrations that these energies lack. r²SCAN+rVV10's mean errors, with their shares of the enthalpies' mean size, were 0.17 eV (5%) for 19 sublimations of halides, 0.10 eV (9%) for 13 gaseous dimers and adducts, 0.31 eV (33%) for 9 gas reactions that each exchange two to four F for Cl (half of it from InF₃ alone) and 0.33 eV (35%) for 4 reactions that form gaseous acetylacetonates. In the first two groups its values mostly lie above the enthalpies. On r²SCAN+rVV10's structures the four shares were 4, 8, 50 and 52% in HSE06-D3(BJ); 11, 10, 39 and 46% in rev-vdW-DF2; 43, 42, 41 and 53% in RPBE; 4, 5, 35 and 24% in ωB97M-V.", "Energies are electronic ones, extrapolated to no smearing, with no zero-point, thermal or entropy terms and no spin–orbit coupling. They hold for this slab and coverage, and the slab's size wasn't varied for this case."], "reacting_bonds": {"site_and_mechanism": "B goes to a terminal F of the same Hf atom", "bonds_to_form": ["Cl164–Hf30", "B161–F148"], "bonds_to_break": ["B161–Cl164"], "bonds_free_to_break_or_stay": ["F148–Hf30"]}, "outcome": "Two saddles were found on the path. Off this path, a larger rise is the leaving molecule's desorption (with any later settling of the surface), after the exchange, from the most strongly bound state that a separate search found.", "values": [{"quantity": "barrier", "definition": "The energy of saddle 1 less that of the adsorbed complex. It's the path's largest rise from a minimum to a later saddle. The path itself starts 0.20 eV above the latter, and no barrier between those two was calculated. Each method takes its own largest such value, among the sound states that it calculated, so in RPBE it's from the adsorbed complex to saddle 2.", "eV": {"r²SCAN+rVV10": 0.29, "HSE06-D3(BJ)": 0.27, "rev-vdW-DF2": 0.25, "RPBE": 0.14, "ωB97M-V": 0.28}, "agreement": "The slab's 4 methods with dispersion span 0.04 eV, or 14% of r²SCAN+rVV10's value.", "zero_point_term_to_add_eV": {"r²SCAN+rVV10": -0.02}}, {"quantity": "saddle's energy from the gas", "definition": "The energy of saddle 1 less that of the reactants apart. It's negative where the saddle lies below the gas's level. Each method takes its own largest such value, among the sound states that it calculated, so in RPBE it's from the reactants apart to saddle 2.", "eV": {"r²SCAN+rVV10": -0.31, "HSE06-D3(BJ)": -0.24, "rev-vdW-DF2": -0.13, "RPBE": 0.68, "ωB97M-V": -0.33}, "agreement": "The slab's 4 methods with dispersion agree on the sign, and span 0.20 eV, or 65% of r²SCAN+rVV10's value. RPBE, without dispersion, has the opposite sign to r²SCAN+rVV10.", "zero_point_term_to_add_eV": {"r²SCAN+rVV10": 0.01}}, {"quantity": "reverse barrier", "definition": "The energy of saddle 1 less that of the path's end. It's the largest such rise on the way back from the path's end. Each method takes its own largest such value, among the sound states that it calculated, so in RPBE it's from the path's end to saddle 2.", "eV": {"r²SCAN+rVV10": 0.33, "HSE06-D3(BJ)": 0.32, "rev-vdW-DF2": 0.22, "RPBE": 0.07, "ωB97M-V": 0.33}, "agreement": "The slab's 4 methods with dispersion span 0.11 eV, or 33% of r²SCAN+rVV10's value.", "zero_point_term_to_add_eV": {"r²SCAN+rVV10": -0.03}}, {"quantity": "largest rise", "definition": "Each method's own largest rise from one state to a later one, between the reactants and the products, among the path's states that it calculated. In r²SCAN+rVV10 it's from the adsorbed complex to saddle 1.", "eV": {"r²SCAN+rVV10": 0.29, "HSE06-D3(BJ)": 0.27, "rev-vdW-DF2": 0.25, "RPBE": 0.68, "ωB97M-V": 0.28}, "agreement": "The slab's 4 methods with dispersion span 0.04 eV, or 14% of r²SCAN+rVV10's value.", "zero_point_term_to_add_eV": {"r²SCAN+rVV10": -0.02}}, {"quantity": "adsorption energy", "definition": "The energy of the adsorbed complex less that of the reactants apart. It's negative where the gas binds, before it reacts. Only places near the reacting sites were searched.", "eV": {"r²SCAN+rVV10": -0.6, "HSE06-D3(BJ)": -0.5, "rev-vdW-DF2": -0.37, "RPBE": 0.53, "ωB97M-V": -0.61}, "agreement": "The slab's 4 methods with dispersion agree on the sign, and span 0.24 eV, or 40% of r²SCAN+rVV10's value. RPBE, without dispersion, has the opposite sign to r²SCAN+rVV10.", "zero_point_term_to_add_eV": {"r²SCAN+rVV10": 0.03}}, {"quantity": "reaction energy", "definition": "The energy of the products apart less that of the reactants apart. It's negative where the step releases energy. The surface after was relaxed from this path's end, and may not be in its lowest form.", "eV": {"r²SCAN+rVV10": -0.37, "HSE06-D3(BJ)": -0.39, "rev-vdW-DF2": -0.3, "RPBE": -0.18, "ωB97M-V": -0.39}, "agreement": "The slab's 4 methods with dispersion agree on the sign, and span 0.09 eV, or 24% of r²SCAN+rVV10's value. RPBE, without dispersion, has the same sign as r²SCAN+rVV10.", "zero_point_term_to_add_eV": {"r²SCAN+rVV10": 0.02}}, {"quantity": "reaction energy before anything leaves", "definition": "The energy of the path's end less that of the reactants apart.", "eV": {"r²SCAN+rVV10": -0.65, "HSE06-D3(BJ)": -0.55, "rev-vdW-DF2": -0.34, "RPBE": 0.61, "ωB97M-V": -0.66}, "agreement": "The slab's 4 methods with dispersion agree on the sign, and span 0.32 eV, or 49% of r²SCAN+rVV10's value. RPBE, without dispersion, has the opposite sign to r²SCAN+rVV10.", "zero_point_term_to_add_eV": {"r²SCAN+rVV10": 0.05}}, {"quantity": "desorption energy of what leaves", "definition": "The energy of the products apart less that of the path's end. It includes the surface's relaxation afterwards, and no barrier to it was searched for.", "eV": {"r²SCAN+rVV10": 0.28, "HSE06-D3(BJ)": 0.16, "rev-vdW-DF2": 0.04, "RPBE": -0.79, "ωB97M-V": 0.26}, "agreement": "The slab's 4 methods with dispersion agree on the sign, and span 0.24 eV, or 86% of r²SCAN+rVV10's value. RPBE, without dispersion, has the opposite sign to r²SCAN+rVV10.", "zero_point_term_to_add_eV": {"r²SCAN+rVV10": -0.03}}, {"quantity": "energy of the deepest bound state that a separate search found", "definition": "From the reactants apart. The potential proposed it, and DFT relaxed it. The way into it wasn't calculated. In it the exchange is done, and the molecule that is to leave is still adsorbed. It has the bonds Hf25–Cl163 2.95, Hf30–Cl164 2.31, F148–B161 1.32, B161–Cl162 1.71 and B161–Cl163 1.77 Å.", "eV": {"r²SCAN+rVV10": -1.1, "HSE06-D3(BJ)": -0.97, "rev-vdW-DF2": -0.79, "RPBE": 0.22, "ωB97M-V": -1.11}, "agreement": "The slab's 4 methods with dispersion agree on the sign, and span 0.32 eV, or 29% of r²SCAN+rVV10's value. RPBE, without dispersion, has the opposite sign to r²SCAN+rVV10."}, {"quantity": "rise from that state", "definition": "The energy of the leaving gas and the surface after the step, less that state's. It is the leaving molecule's desorption (with any later settling of the surface), after the exchange, from the most strongly bound state that a separate search found. It matters only if the molecule reaches that state. The other values count from the path's own states.", "eV": {"r²SCAN+rVV10": 0.73, "HSE06-D3(BJ)": 0.58, "rev-vdW-DF2": 0.48, "RPBE": -0.4, "ωB97M-V": 0.72}, "agreement": "The slab's 4 methods with dispersion span 0.25 eV, or 34% of r²SCAN+rVV10's value. RPBE, without dispersion, has the opposite sign to r²SCAN+rVV10."}], "rate_constants": {"about": "log₁₀ of rates in s⁻¹ over one saddle at one site, by harmonic transition-state theory. Each takes its method's energies, and r²SCAN+rVV10's quantum vibrations of the atoms that the zero-point terms cover, with those under 50 cm⁻¹ raised to that. The spread is that of the methods with dispersion. It isn't the whole error, since tunnelling, other paths, anharmonic motion and the other atoms' entropy are left out. None is given where a barrier is too low for the theory, or from a molecule that the method binds by under 3kT. They haven't been checked against measurements, and aren't rates of growth or etching.", "tables": [{"of": "From the gas over saddle 1. It's for a free site and an ideal gas at 1 Torr, and holds while adsorbed molecules mostly desorb again. None is given where they would mostly fill the site.", "rates": [{"celsius": 150, "log10_per_second": {"r²SCAN+rVV10": 3.8, "HSE06-D3(BJ)": 2.9, "rev-vdW-DF2": 1.6, "RPBE": -7.7, "ωB97M-V": 4.0}, "spread_in_decades": 2.4}, {"celsius": 250, "log10_per_second": {"r²SCAN+rVV10": 3.3, "HSE06-D3(BJ)": 2.5, "rev-vdW-DF2": 1.5, "RPBE": -6.1, "ωB97M-V": 3.4}, "spread_in_decades": 1.9}, {"celsius": 350, "log10_per_second": {"r²SCAN+rVV10": 2.9, "HSE06-D3(BJ)": 2.3, "rev-vdW-DF2": 1.4, "RPBE": -4.9, "ωB97M-V": 3.0}, "spread_in_decades": 1.6}]}, {"of": "From the adsorbed complex over saddle 1. The molecule can desorb instead, so this doesn't rank gases by how readily they react.", "rates": [{"celsius": 150, "log10_per_second": {"r²SCAN+rVV10": 8.8, "HSE06-D3(BJ)": 9.0, "rev-vdW-DF2": 9.2, "RPBE": null, "ωB97M-V": 8.9}, "spread_in_decades": 0.4}, {"celsius": 250, "log10_per_second": {"r²SCAN+rVV10": 9.4, "HSE06-D3(BJ)": 9.6, "rev-vdW-DF2": 9.8, "RPBE": null, "ωB97M-V": 9.5}, "spread_in_decades": 0.4}, {"celsius": 350, "log10_per_second": {"r²SCAN+rVV10": 9.8, "HSE06-D3(BJ)": 10.0, "rev-vdW-DF2": 10.2, "RPBE": null, "ωB97M-V": 9.9}, "spread_in_decades": 0.4}]}, {"of": "Backwards from the path's end over saddle 1. The molecule can desorb instead, so this doesn't rank gases by how readily they react.", "rates": [{"celsius": 150, "log10_per_second": {"r²SCAN+rVV10": 8.6, "HSE06-D3(BJ)": 8.8, "rev-vdW-DF2": null, "RPBE": null, "ωB97M-V": 8.7}}, {"celsius": 250, "log10_per_second": {"r²SCAN+rVV10": 9.3, "HSE06-D3(BJ)": 9.5, "rev-vdW-DF2": null, "RPBE": null, "ωB97M-V": 9.4}}, {"celsius": 350, "log10_per_second": {"r²SCAN+rVV10": 9.8, "HSE06-D3(BJ)": null, "rev-vdW-DF2": null, "RPBE": null, "ωB97M-V": 9.9}}]}]}, "states": {"about": "All of these are r²SCAN+rVV10's, unless a key names another method. An atom's number is its place in the cell, and a bonded neighbour is any atom within about 1.3 times the sum of the covalent radii, which at a saddle can be a mere contact. Energies count from the surface before the step, with any arriving gas far away. An imaginary wavenumber is from DFT's curvature along a direction that the optimiser's model gave, so its size is a lower limit. Stiff vibrations are the harmonic ones above 1300 cm⁻¹, of the atoms around the reacting bonds alone. A slab's gap and edges are those of the whole thin slab at its k-points, surface states and underside included, so they aren't the material's own. Where a molecule has no bound empty level, its LUMO is a state of its box. The dipole is the whole cell's, and is positive where its positive end is on top.", "in_order": [{"state": "the surface before the step", "is": "a minimum", "lengths_Å": {"F148–Hf30": 1.87}, "bonded_neighbours_Å": {"Hf30": "F148 1.87, F128 2.01, F134 2.02, F117 2.02, F139 2.04, F109 2.11", "F148": "Hf30 1.87"}, "bader_charges_e": {"Hf30": 2.91, "F148": -0.66}, "gap_eV": {"r²SCAN+rVV10": 6.04, "HSE06-D3(BJ)": 7.61}, "band_edges_from_the_vacuum_eV": {"r²SCAN+rVV10": {"highest_filled": -10.82, "lowest_empty": -4.78}, "HSE06-D3(BJ)": {"highest_filled": -11.98, "lowest_empty": -4.38}}, "dipole_e_Å": 0.0}, {"state": "the arriving gas", "is": "a molecule of BCl₃", "lengths_Å": {"B161–Cl164": 1.74}, "bonded_neighbours_Å": {"B161": "Cl162 1.74, Cl163 1.74, Cl164 1.74", "Cl164": "B161 1.74"}, "bader_charges_e": {"B161": 2.12, "Cl164": -0.71}, "homo_lumo_gap_eV": {"r²SCAN+rVV10": 5.6, "HSE06-D3(BJ)": 6.52}}, {"state": "the adsorbed complex", "is": "a minimum off the path, the lowest that was found with the gas whole, which may lie at another site", "energy_eV": -0.6, "lengths_Å": {"B161–Cl164": 1.71, "Cl163–Hf30": 2.88, "B161–F141": 2.6}, "bonded_neighbours_Å": {"Hf30": "F148 1.87, F134 2.03, F128 2.04, F117 2.05, F139 2.06, F109 2.09, Cl163 2.88", "F141": "Hf21 1.90", "B161": "Cl164 1.71, Cl162 1.72, Cl163 1.81", "Cl163": "B161 1.81, Hf30 2.88", "Cl164": "B161 1.71"}, "bader_charges_e": {"Hf30": 2.9, "F141": -0.71, "B161": 2.13, "Cl163": -0.69, "Cl164": -0.67, "sum over the atoms from the gas": 0.08}, "gap_eV": {"r²SCAN+rVV10": 4.49, "HSE06-D3(BJ)": 5.59}, "dipole_e_Å": 0.37, "other_bonds_since_the_reactants": "Hf30–Cl163 formed"}, {"state": "the path's start", "is": "a minimum", "energy_eV": -0.4, "lengths_Å": {"Cl164–Hf30": 2.9, "B161–F148": 2.65, "B161–Cl164": 1.8, "F148–Hf30": 1.89}}, {"state": "saddle 1", "is": "a saddle", "energy_eV": -0.31, "lengths_Å": {"Cl164–Hf30": 2.68, "B161–F148": 2.01, "B161–Cl164": 1.87, "F148–Hf30": 1.97}, "angles_deg": {"B161–Cl164–Hf30": 90, "F148–Hf30–Cl164": 70, "Cl164–B161–F148": 89, "Hf30–F148–B161": 111}, "imaginary_wavenumber_per_cm": 184, "bonded_neighbours_Å": {"Hf30": "F148 1.97, F134 2.02, F117 2.03, F128 2.03, F139 2.05, F109 2.09, Cl164 2.68", "F148": "Hf30 1.97", "B161": "Cl163 1.73, Cl162 1.73, Cl164 1.87", "Cl164": "B161 1.87, Hf30 2.68"}, "bader_charges_e": {"Hf30": 2.91, "F148": -0.72, "B161": 2.13, "Cl164": -0.66}, "gap_eV": {"r²SCAN+rVV10": 4.15, "HSE06-D3(BJ)": 5.26}, "dipole_e_Å": 0.34}, {"state": "intermediate 1", "is": "a minimum", "energy_eV": -0.54, "lengths_Å": {"Cl164–Hf30": 2.48, "B161–F148": 1.48, "B161–Cl164": 2.11, "F148–Hf30": 2.2}}, {"state": "saddle 2", "is": "a saddle", "energy_eV": -0.54, "lengths_Å": {"Cl164–Hf30": 2.45, "B161–F148": 1.45, "B161–Cl164": 2.24, "F148–Hf30": 2.23}, "angles_deg": {"B161–Cl164–Hf30": 84, "F148–Hf30–Cl164": 70, "Cl164–B161–F148": 90, "Hf30–F148–B161": 116}, "imaginary_wavenumber_per_cm": 66, "bonded_neighbours_Å": {"Hf30": "F134 2.01, F117 2.03, F128 2.03, F109 2.04, F139 2.06, F148 2.23, Cl164 2.45", "F148": "B161 1.45, Hf30 2.23", "B161": "F148 1.45, Cl162 1.74, Cl163 1.75, Cl164 2.24", "Cl164": "B161 2.24, Hf30 2.45"}, "bader_charges_e": {"Hf30": 2.88, "F148": -0.84, "B161": 2.18, "Cl164": -0.57}, "gap_eV": {"r²SCAN+rVV10": 3.75, "HSE06-D3(BJ)": 4.85}, "dipole_e_Å": 0.07}, {"state": "the path's end", "is": "a minimum", "energy_eV": -0.65, "lengths_Å": {"Cl164–Hf30": 2.35, "B161–F148": 1.38, "B161–Cl164": 3.04, "F148–Hf30": 2.38}, "bonded_neighbours_Å": {"Hf30": "F134 2.02, F109 2.04, F128 2.04, F117 2.05, F139 2.09, F148 2.38, Cl164 2.35", "F148": "B161 1.38, Hf30 2.38", "B161": "F148 1.38, Cl162 1.71, Cl163 1.71", "Cl164": "Hf30 2.35"}, "bader_charges_e": {"Hf30": 2.85, "F148": -0.86, "B161": 2.26, "Cl164": -0.6}, "gap_eV": {"r²SCAN+rVV10": 4.32, "HSE06-D3(BJ)": 5.44}, "dipole_e_Å": 0.24}, {"state": "the surface after the step", "is": "a minimum", "lengths_Å": {"Cl164–Hf30": 2.3}, "bonded_neighbours_Å": {"Hf30": "F128 2.01, F134 2.02, F117 2.02, F139 2.03, F109 2.10, Cl164 2.30", "Cl164": "Hf30 2.30"}, "bader_charges_e": {"Hf30": 2.82, "Cl164": -0.57}, "gap_eV": {"r²SCAN+rVV10": 4.67, "HSE06-D3(BJ)": 5.76}, "band_edges_from_the_vacuum_eV": {"r²SCAN+rVV10": {"highest_filled": -9.39, "lowest_empty": -4.72}, "HSE06-D3(BJ)": {"highest_filled": -10.07, "lowest_empty": -4.31}}, "dipole_e_Å": 0.05}, {"state": "the leaving gas", "is": "a molecule of BCl₂F", "lengths_Å": {"B161–F148": 1.31}, "stiff_vibrations_per_cm": [1322], "bonded_neighbours_Å": {"F148": "B161 1.31", "B161": "F148 1.31, Cl162 1.74, Cl163 1.74"}, "bader_charges_e": {"F148": -0.84, "B161": 2.27}, "homo_lumo_gap_eV": {"r²SCAN+rVV10": 6.59, "HSE06-D3(BJ)": 7.53}}]}, "structures": {"about": "Positions in Å of the reacting groups and the atoms that hold them, with the vacuum along +z. The minima and saddles are r²SCAN+rVV10's. The slab is periodic in its plane, so two bonded atoms may be printed a cell apart.", "the path's start": "Hf30 4.17 6.53 17.86; F109 5.41 5.96 16.24; F117 3.98 4.52 18.12; F128 5.86 7.59 18.23; F134 3.69 8.33 17.04; F139 2.84 6.07 16.37; F148 2.77 6.88 19.08; B161 3.71 5.98 21.39; Cl162 3.37 7.44 22.24; Cl163 2.70 4.59 21.45; Cl164 5.26 5.89 20.47", "saddle 1": "Hf30 4.16 6.53 17.86; F109 5.39 5.97 16.27; F117 3.97 4.53 18.13; F128 5.89 7.53 18.23; F134 3.70 8.35 17.11; F139 2.86 6.09 16.33; F148 2.48 6.79 18.87; B161 2.80 6.57 20.84; Cl162 2.35 8.13 21.41; Cl163 1.91 5.13 21.18; Cl164 4.63 6.34 20.49", "saddle 2": "Hf30 4.19 6.52 17.87; F109 5.38 5.97 16.31; F117 3.93 4.53 18.15; F128 5.89 7.61 18.10; F134 3.55 8.35 17.31; F139 2.84 6.12 16.36; F148 2.18 6.54 18.84; B161 2.18 6.57 20.29; Cl162 1.66 8.09 20.95; Cl163 1.77 5.05 21.05; Cl164 4.42 6.63 20.30", "the path's end": "Hf30 4.22 6.54 17.87; F109 5.42 5.93 16.35; F117 3.87 4.53 18.10; F128 5.80 7.83 17.92; F134 3.43 8.33 17.38; F139 2.83 6.11 16.37; F148 2.06 6.60 18.89; B161 1.68 6.70 20.22; Cl162 1.63 8.26 20.92; Cl163 1.22 5.25 21.02; Cl164 4.71 6.43 20.17", "the deeper bound state": "Hf25 -3.63 12.57 17.85; Hf30 4.20 6.51 17.84; F109 5.36 6.03 16.15; F117 4.22 4.51 18.12; F128 5.97 7.27 18.36; F134 3.72 8.33 17.10; F139 2.75 6.06 16.47; F148 -0.31 11.23 18.57; B161 -0.59 11.22 19.86; Cl162 0.55 10.76 21.05; Cl163 -2.25 11.67 20.31; Cl164 3.06 6.89 19.81"}, "run_times": ["search for a molecule's low forms with the learned potential OrbMol-v2, 2 runs (4 atoms): 10 to 11 s each on 8 vCPUs (AMD EPYC).", "search for the step's paths with the learned potential PET-MAD and D3(BJ) (164 atoms): 8,656 s on 16 vCPUs (AMD EPYC).", "r²SCAN+rVV10 relaxation, with the learned potential PET-MAD choosing the steps, 13 runs (160 to 164 atoms): 63 to 587 s each on 16 vCPUs (AMD EPYC, Intel Xeon).", "r²SCAN+rVV10 single point, with a search for lower electronic states, 18 runs (160 to 164 atoms): 126 to 1,099 s each on 16 vCPUs (AMD EPYC, Intel Xeon).", "r²SCAN+rVV10 relaxation of a molecule in the DFT code, with the learned potential PET-MAD choosing the steps, 3 runs (4 atoms): 17 to 19 s each on 8 vCPUs (AMD EPYC).", "r²SCAN+rVV10 single point of a molecule in the DFT code, with a search for lower electronic states, 5 runs (4 atoms): 17 to 38 s each on 8 vCPUs (AMD EPYC).", "r²SCAN+rVV10 search for saddles and their ends in the DFT code, with the learned potential PET-MAD choosing the steps, 2 runs (164 atoms): 1,920 to 2,726 s each on 16 vCPUs (AMD EPYC, Intel Xeon).", "rev-vdW-DF2 single point of a molecule in the DFT code, with a search for lower electronic states, 4 runs (4 atoms): 12 to 36 s each on 8 vCPUs (AMD EPYC).", "RPBE single point of a molecule in the DFT code, with a search for lower electronic states, 4 runs (4 atoms): 7 to 18 s each on 8 vCPUs (AMD EPYC).", "HSE06-D3(BJ) single point of a molecule in the DFT code, with a search for lower electronic states, 4 runs (4 atoms): 13 to 36 s each on 8 vCPUs (AMD EPYC).", "ωB97M-V single point of a molecule in the DFT code, with a search for lower electronic states, 4 runs (4 atoms): 33 to 93 s each on 8 vCPUs (AMD EPYC).", "rev-vdW-DF2 single point, with a search for lower electronic states, 4 runs (160 to 164 atoms): 73 to 101 s each on 16 vCPUs (AMD EPYC).", "RPBE single point, with a search for lower electronic states, 4 runs (160 to 164 atoms): 57 to 189 s each on 16 vCPUs (AMD EPYC, Intel Xeon).", "HSE06-D3(BJ) single point, with a search for lower electronic states, 2 runs (160 to 164 atoms): 26 to 27 s each on one H100.", "ωB97M-V single point, with a search for lower electronic states, 3 runs (160 atoms): 65 to 73 s each on one H200.", "rev-vdW-DF2 single points on 5 structures in the DFT code, with a search for lower electronic states (164 atoms): 994 s on 16 vCPUs (AMD EPYC 9755).", "RPBE single points on 5 structures in the DFT code, with a search for lower electronic states (164 atoms): 351 s on 16 vCPUs (AMD EPYC 9R45).", "HSE06-D3(BJ) single points on 5 structures in the DFT code, with a search for lower electronic states (164 atoms): 5,229 s on 16 vCPUs (Intel Xeon).", "a run of the DFT code that needed more memory (164 atoms): 8,099 s on 16 vCPUs (Intel Xeon).", "ωB97M-V single points on 5 structures in the DFT code, with a search for lower electronic states (164 atoms): 7,464 s on 32 vCPUs (AMD EPYC).", "r²SCAN+rVV10 force constants by finite differences in the DFT code, 6 runs (160 to 164 atoms): 487 to 2,516 s each on 16 vCPUs (AMD EPYC, Intel Xeon).", "r²SCAN+rVV10 force constants by finite differences in the DFT code, 2 runs (4 atoms): 57 to 72 s each on 8 vCPUs (AMD EPYC).", "search for bound states with the learned potential PET-MAD and D3(BJ) (164 atoms): 518 s on 16 vCPUs (AMD EPYC).", "ωB97M-V single point, with a search for lower electronic states (164 atoms): 73 s on one H100.", "HSE06-D3(BJ) single point, with a search for lower electronic states, 2 runs (160 atoms): 26 to 29 s each on one H200.", "search for low forms with the learned potential PET-MAD and D3(BJ) (160 atoms): 2,476 s on 16 vCPUs (AMD EPYC).", "r²SCAN+rVV10 relaxation of a molecule in the DFT code, with the learned potential OrbMol-v2 choosing the steps, 2 runs (4 atoms): 14 to 22 s each on 16 vCPUs (AMD EPYC)."]}